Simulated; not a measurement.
{"formula": "La2SbO5F", "space_group": "P2_1/c", "property": "relaxed structure and formation energy", "method": {"name": "r²SCAN", "program": "dft", "known_error": "On oxides and halides in our tests, it missed measured formation enthalpies by 0.07 eV per atom and volumes by 1% on average. Its competing phases and elements may have used any of our builds. Put on one zero, their energies agreed within 0.13 meV per atom in nine of ten, but about one magnetic run in fifty ended in another state."}, "notes": ["A learned potential took the relaxation's first steps, and DFT finished it. No distortion of lower symmetry was looked for, except any that an order of spins or orbitals brings, so the crystal may be unstable against one.", "The values with spin–orbit coupling rest on a further run, with no atom moved. All the others leave it out.", "The hull is built from a list of measured and predicted phases of these elements, in the same method. Most of those were relaxed by a learned potential and then loosely by DFT, which in a few left the potential's cell as it was.", "A label such as La1 counts that element's sites, in the structure's order.", "Our list of phases has no other structure of this formula, so none was compared.", "The gap in r²SCAN is typically 20 to 30% too narrow, by our tests."], "values": {"formation_energy_eV_per_atom": -3.124, "energy_above_hull_meV_per_atom": 0, "cohesive_energy_eV_per_atom": 5.96, "band_gap_eV": 4.56, "gap_is_direct": false, "least_direct_gap_eV": 4.62, "density_g_per_cm3": 6.8, "volume_Å3_per_atom": 13.53, "magnetic_order": "none", "formation_energy_with_spin_orbit_eV_per_atom": -3.12, "band_gap_with_spin_orbit_eV": 4.57, "least_direct_gap_with_spin_orbit_eV": 4.63, "dimensions_of_bonding": 3, "is_polar": false, "nearest_neighbours_Å": {"Sb–O": 1.94, "La–O": 2.44, "La–F": 2.48}, "neighbours": {"La1": "7 O at 2.48 to 2.78 Å and 2 F at 2.48 and 2.71 Å [1 more O at 3.21 Å]", "La2": "7 O (6 at 2.44 to 2.55 and 1 at 3.16 Å) and 2 F at 2.49 and 2.66 Å [1 more O at 3.26 Å]", "Sb": "6 O at 1.94 to 2.07 Å [SbO₆ octahedron, angles 79 to 107°]", "O1, O2 and O4": "1 Sb at 1.96 to 1.98 Å and 3 La at 2.44 to 2.78 Å", "O3": "1 Sb at 1.94 Å and 4 La (2 at 2.48 to 2.54 and 2 at 3.16 to 3.21 Å)", "O5": "2 Sb at 2.06 and 2.07 Å (101° apart) and 2 La at 2.54 and 2.55 Å", "F": "4 La at 2.48 to 2.71 Å"}, "shortest_distances_of_other_pairs_Å": {"Sb–Sb": 3.19, "La–Sb": 3.36, "La–La": 3.7}, "lowest_mixture_of_other_formulas": [{"formula": "LaSbO4", "space_group": "P2_1/c", "share_of_atoms": 0.667, "formation_energy_eV_per_atom": -2.58, "structure_is_from": "the Materials Project"}, {"formula": "LaOF", "space_group": "P4/nmm", "share_of_atoms": 0.333, "formation_energy_eV_per_atom": -4.158, "structure_is_from": "the Materials Project"}], "energy_above_that_mixture_meV_per_atom": -18}, "structure": {"cell": {"a": 7.101, "b": 6.702, "c": 12.071, "beta": 122.01}, "sites": [["La", "4e", 0.0298, 0.2167, 0.411], ["La", "4e", 0.4098, 0.088, 0.286], ["Sb", "4e", 0.2902, 0.6454, 0.4289], ["O", "4e", 0.0103, 0.0696, 0.2103], ["O", "4e", 0.2322, 0.5528, 0.5642], ["O", "4e", 0.272, 0.5819, 0.9769], ["O", "4e", 0.3496, 0.7316, 0.2935], ["O", "4e", 0.378, 0.1487, 0.9278], ["F", "4e", 0.2219, 0.1164, 0.6441]], "relaxed_in": "r²SCAN", "before_relaxation": {"source": "a guess, made by putting other elements into another crystal's structure, and relaxing or resizing it with learned potentials", "space_group": "P2_1/c", "cell": {"a": 7.101, "b": 6.706, "c": 12.093, "beta": 122.25}, "sites": [["La", "4e", 0.0321, 0.2153, 0.4105], ["La", "4e", 0.4107, 0.0879, 0.2852], ["Sb", "4e", 0.2902, 0.6461, 0.429], ["O", "4e", 0.0119, 0.0698, 0.2101], ["O", "4e", 0.2338, 0.5561, 0.5653], ["O", "4e", 0.2743, 0.5793, 0.9753], ["O", "4e", 0.3494, 0.7314, 0.2936], ["O", "4e", 0.3763, 0.1481, 0.927], ["F", "4e", 0.2216, 0.1155, 0.6437]]}}, "notes_on_the_results": {"notes": ["Through its 7 O and 2 F, La1 shares faces with 2 La and 1 Sb, edges with 5 La and 1 Sb, and corners with 3 La and 3 Sb. Through its 7 O and 2 F, La2 shares faces with 2 La, edges with 6 La and 2 Sb, and corners with 1 La and 4 Sb. Through its 6 O, Sb shares a face with 1 La, edges with 3 La and 1 Sb, and corners with 7 La.", "The formation energy is relative to double hcp La, rhombohedral Sb, O₂ molecules and F₂ molecules.", "The relaxed crystal is itself among the listed phases, one built by analogy with a form of Pr₂SbO₅F.", "No moments survive from a start with parallel spins.", "The band gap is indirect, from the zone-boundary point k = (0, 0.5, 0) to Γ. The least direct gap lies at Γ. Here k is in the reciprocal axes of the conventional cell."]}, "run_times": {"relaxation_and_ground_state": ["The learned potential PET-MAD, first guess at the structure, which DFT may not use (36 atoms): 14 s on 4 vCPUs (AMD EPYC).", "r²SCAN single point, 2 runs (36 atoms): 12 s (24 k-points, spin-polarised) and 36 s (90 k-points) on 16 vCPUs.", "r²SCAN single point (36 atoms, 18 k-points): 20 s on 4 vCPUs (AMD EPYC).", "r²SCAN relaxation (36 atoms, 24 k-points, 5 steps): 17 s on 16 vCPUs (AMD EPYC).", "r²SCAN single point with band energies, 3 runs (36 atoms, 24 k-points): from 9 s (bands at 9 k-points) to 17 s (bands at 72 k-points) on 16 vCPUs (AMD EPYC), summing to 40 s.", "r²SCAN+SOC single point with band energies (36 atoms, 18 k-points, bands at 14 k-points): 35 s on 16 vCPUs (AMD EPYC).", "Together these used 40 vCPU-minutes."]}}